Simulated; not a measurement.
{"formula": "BiOCl", "space_group": "P4/nmm", "property": "the gap in a hybrid that is tuned to an exact condition in this crystal", "method": {"name": "an optimally tuned hybrid, starting from the crystal as relaxed in r²SCAN+rVV10", "program": "Our DFT code; Quantum ESPRESSO 7.5 and the patched development version 8.0dev_s227 for the tuning; Wannier90 4.0.3", "run_in": "an optimally tuned hybrid with spin–orbit coupling", "in_general": "It is a PBE-based variant of Wing et al.'s hybrid (arXiv:2012.03278). Exact exchange has a share 1/ε∞ at long range. At short range it is tuned until removing an electron from a valence Wannier function costs its level's depth. Elements beyond Ni bring spin–orbit coupling. On 16 simple solids' measured cells, ours missed measured gaps by 0.13 eV on average, 0.4 at worst, allowing for omitted zero-point motion. Quantum ESPRESSO gives the energies, Wannier90 the function, pydefect the images' term and our DFT code the bands. Our own scripts find the share and the function's level and spread, and take spin–orbit coupling and off-mesh edges from a simpler hybrid.", "caveats": ["With r²SCAN's permittivity in place of a hybrid's, this version's gaps lay 0.1 eV under the published method's on average in 16 solids, and 0.3 eV under at most."]}, "notes": ["The crystal as relaxed in r²SCAN+rVV10 was calculated, with no atom moved, in a hybrid based on PBE whose share of exact exchange changes smoothly with the distance between electrons, from one value to another, and is half-way at 1.3 Å. That distance, set by a range parameter of 0.2 per bohr, is held fixed. Quantum ESPRESSO and Wannier90 tuned the share, and our DFT code gave the bands.", "None of the solids behind this hybrid's stated error has an element beyond Ba, so its error here may be larger."], "caution": "Some of these results are doubtful; see the notes after them.", "values": {"band_gap_by_the_optimally_tuned_hybrid_in_eV": 3.9, "excess_of_the_least_direct_gap_over_the_band_gap_by_the_optimally_tuned_hybrid_in_eV": 0.55, "tuned_share_of_exact_exchange_at_short_range_in_%": 34.9, "spread_of_the_Wannier_function_that_it's_tuned_on_in_Å²": 1.87}, "structure": {"origin_choice": 2, "cell": {"a": 3.887, "c": 7.377}, "sites": [["Bi", "2c", 0.25, 0.25, 0.17], ["O", "2a", 0.75, 0.25, 0], ["Cl", "2c", 0.25, 0.25, 0.6492]], "relaxed_in": "r²SCAN+rVV10", "starting_structure": "a measured one from the Crystallography Open Database"}, "notes_on_the_results": {"notes": ["At long range the share is 17.9%, the inverse of the electronic permittivity, which by perturbation theory in r²SCAN is 5.58, the mean of the principal values 4.71, 6.02 and 6.02.", "The share at short range was tuned on a Wannier function of the topmost isolated valence bands (6 per formula unit). Of the functions nearest to Cl, which make up 68% of the levels near the valence top, it had the highest mean level in a first trial. Its centre is at Cl, and its spread is 1.87 Å². The functions nearest to O make up 32%, and tuning on one of them could move the gap by a few tenths of an eV or more.", "In exact theory, taking an electron out of the highest filled level costs just that level's depth. A solid's bands are too spread out to show whether a hybrid obeys this, so it is asked of the function. In a cell of 30 atoms, with 0.45 eV added for the hole's periodic images, taking the electron out cost 0.22 eV more than the depth at a share of 27%, and 0.03 eV less than the depth at a share of 36%. A straight line through those gives the tuned share, 34.9%. An error of a tenth in the images' term would move that by 1.6 points.", "Band gap in the tuned hybrid, with spin–orbit coupling: 3.90 eV, indirect, from a point near k = (0.41, 0, 0.5) to Z. The least direct gap is 4.45 eV, at Z. Without the coupling the band gap is 4.25 eV. Here k is in the reciprocal axes of the conventional cell."]}, "run_times": {"this_calculation": ["Our DFT code, r²SCAN DFPT permittivity and Born charges with their ground state (6 atoms, 72 k-points, 144-point k-mesh for the field's response in a reduced basis): 78 s on 4 vCPUs (AMD EPYC).", "pydefect, image-charge correction: 2 s on 4 vCPUs (Intel Xeon).", "Our DFT code, PBE-based global hybrid single point with band energies (6 atoms, 72 k-points, bands at 4 k-points): 12 s on 16 vCPUs (AMD EPYC).", "Our DFT code, range-separated hybrid single point (6 atoms, 72 k-points): 6 s on 16 vCPUs (AMD EPYC).", "Our DFT code, r²SCAN+SOC single point with band energies (6 atoms, 75 k-points, with a search for the band edges over many further k-points): 16 s on 16 vCPUs (AMD EPYC).", "Our DFT code, PBE-based global hybrid+SOC single point with band energies (6 atoms, 72 k-points, bands at 2 k-points): 40 s on 16 vCPUs (AMD EPYC)."]}}